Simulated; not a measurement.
{"formula": "AgGaTe3", "space_group": "C2/c", "property": "orbital make-up of the electronic states", "method": {"name": "r²SCAN+rVV10, with Löwdin's projections of the states", "program": "our DFT code", "known_error": "In our tests on 61 crystals, our DFT code and VASP agreed within 0.05 eV on a centre and 1 point on a share nine times in ten, but another choice of orbitals often changes a share by 10 to 60% of itself, and typically moves a centre by 0.1 eV, or by 0.3 for an early metal's d and 0.7 for a metal's p."}, "notes": ["Our DFT code projects the states on free atoms' orbitals, made orthogonal by Löwdin's method, and our own script averages over energy, so counts and shares are approximate.", "A shell's centre is the mean energy of the middle 80% of its filled states, over all its element's atoms, and its marks are the means around their 10% and 90% points. Its count includes its share of the bonds, so a formally empty shell has one too.", "Energies are from the valence-band top, and states are counted down to −12 eV, or −17 for Ga 4s, Ga 4p, Te 5s and Te 5p. A shell may have gaps between its marks, so its centre is a mean and needn't be a level. Weight in a distant band can pull a mark far out, and the centre too.", "The shares of the highest filled and the lowest empty state are means over any states that are degenerate with them. Those within 0.3 eV can differ, since a flatter band nearby can outweigh that state.", "The rest of the states lies in shells that aren't named, such as most elements' outer s, or in no orbital, as between the atoms. Most metals' empty p shells aren't projected on, so their neighbours' counts and shares take in part of that weight.", "These states are calculated without spin–orbit coupling, which would split Te 5p.", "The remaining notes are on the crystal's structure and ground state.", "r²SCAN+rVV10 puts Cu's and Ag's filled d levels too high, so such a compound's gap is typically 0.6 to 1.1 eV too narrow, and can close."], "caution": "The crystal's structure or ground state is in some doubt; see the notes after the results.", "values": {"filled_shells": {"Ag 4d": {"electrons_per_atom": 9.9, "centre_eV": -4.32, "lower_mark_eV": -5.2, "upper_mark_eV": -3.1}, "Ga 4s": {"electrons_per_atom": 1.2, "centre_eV": -7.06, "lower_mark_eV": -12.3, "upper_mark_eV": -3.5}, "Ga 4p": {"electrons_per_atom": 1.8, "centre_eV": null, "lower_mark_eV": null, "upper_mark_eV": -1.9}, "Te 5s": {"electrons_per_atom": 1.8, "centre_eV": -11.52, "lower_mark_eV": -13.1, "upper_mark_eV": -6.6}, "Te 5p": {"electrons_per_atom": 4.2, "centre_eV": -3.2, "lower_mark_eV": -6.0, "upper_mark_eV": -1.0}}, "shares_within_0.3_eV_of_the_valence_band_top_percent": {"Te 5p": 76, "Ag 4d": 12, "Te 5s": 3, "Ga 4p": 2, "Ga 4s": 1, "the rest": 5}, "shares_within_0.3_eV_of_the_conduction_band_bottom_percent": {"Te 5p": 68, "Ga 4s": 17, "Te 5s": 3, "Ga 4p": 3, "Ag 4d": 2, "the rest": 8}, "shares_of_the_highest_filled_state_percent": {"Te 5p": 74, "Ag 4d": 18, "Ga 4p": 2, "the rest": 6}, "shares_of_the_lowest_empty_state_percent": {"Te 5p": 58, "Ga 4s": 23, "Ga 4p": 5, "Te 5s": 2, "Ag 4d": 2, "the rest": 10}}, "structure": {"cell": {"a": 11.852, "b": 13.356, "c": 7.411, "beta": 103.7}, "sites": [["Ag", "8f", 0.1329, 0.1535, 0.2988], ["Ga", "4e", 0, 0.498, 0.25], ["Ga", "4e", 0, 0.8349, 0.25], ["Te", "8f", 0.1149, 0.2853, 0.5688], ["Te", "8f", 0.1212, 0.3885, 0.0395], ["Te", "8f", 0.1368, 0.0461, 0.9883]], "relaxed_in": "r²SCAN+rVV10", "starting_structure": "a calculated one from the Alexandria database"}, "ground_state": {"method": "r²SCAN+rVV10", "program": "our DFT code", "energy_above_hull_meV_per_atom": 88, "magnetic_order": "none"}, "notes_on_the_results": {"notes": ["Part of Ga 4p lies far down, among the s bands, which pull its lower mark down to −12.5 eV, and can pull its centre too, which comes out at −5.50 eV, so neither is given as a value.", "The remaining notes are on the crystal's structure and ground state.", "The ground state's band edges weren't searched for again with spin–orbit coupling, so its gap with that may be too wide."]}, "run_times": {"this_property": ["Our DFT code, r²SCAN+rVV10 single point with density of states (20 atoms, 4×4×4 k-mesh, 392-point k-mesh for the density of states): 2.4 min on 16 vCPUs (Intel Xeon)."]}}